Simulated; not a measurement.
{"formula": "Ba4GaBi8", "space_group": "Pmm2", "property": "Bader charges", "method": {"name": "r²SCAN+rVV10, with Bader's analysis of the density", "program": "our DFT code", "known_error": "In our tests on over 100 crystals, our DFT code's and VASP's mean charges of an element differed by 0.01 e in the median, and by about 0.3 e at most, in perchlorates, where our DFT code's match a calculation with all the electrons."}, "notes": ["Sites are numbered by element in the order of the structure's list, and are given only where an element's atoms differ by 0.05 e or more.", "A Bader charge is not an oxidation state: in a salt it's usually smaller, and in an alloy it also counts how the atoms share the space.", "Our own script averages the atoms' charges, and gives any maximum of the density on a bond between two like atoms of a non-metal or metalloid to those atoms.", "Electrons between the atoms, as in an electride, count as an atom's unless the density has a maximum there.", "The values leave out spin–orbit coupling."], "structure": {"cell": {"a": 4.729, "b": 5.115, "c": 19.138}, "sites": [["Ba", "1a", 0, 0, 0], ["Ba", "1b", 0, 0.5, 0.4797], ["Ba", "1c", 0.5, 0, 0.1983], ["Ba", "1d", 0.5, 0.5, 0.6991], ["Ga", "1a", 0, 0, 0.7708], ["Bi", "1a", 0, 0, 0.3453], ["Bi", "1a", 0, 0, 0.6215], ["Bi", "1b", 0, 0.5, 0.1567], ["Bi", "1b", 0, 0.5, 0.8549], ["Bi", "1c", 0.5, 0, 0.5091], ["Bi", "1c", 0.5, 0, 0.8543], ["Bi", "1d", 0.5, 0.5, 0.0485], ["Bi", "1d", 0.5, 0.5, 0.3331]], "relaxed_in": "r²SCAN+rVV10", "starting_structure": "a calculated one from the Alexandria database"}, "values": {"mean_charges_e": {"Ba": 1.23, "Ga": -0.1, "Bi": -0.6}, "charges_of_unlike_sites_e": {"Ba1": 1.23, "Ba2": 1.19, "Ba3": 1.2, "Ba4": 1.29, "Bi1": -0.52, "Bi2": -0.79, "Bi3": -0.61, "Bi4": -0.53, "Bi5": -0.56, "Bi6": -0.45, "Bi7": -0.8, "Bi8": -0.55}, "mean_basin_volumes_Å3": {"Ba": 29.1, "Ga": 22.7, "Bi": 40.5}}, "ground_state": {"method": "r²SCAN+rVV10", "program": "our DFT code", "energy_above_hull_meV_per_atom": 57, "magnetic_order": "none"}, "run_times": {"this_property": ["Our DFT code, r²SCAN+rVV10 single point with Bader charges (13 atoms, 196 k-points): 35 s on 16 vCPUs (AMD EPYC)."]}}